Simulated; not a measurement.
{"formula": "Mg3V2O8", "space_group": "R-3m", "property": "effective masses", "method": {"name": "r²SCAN without spin–orbit coupling or phonons, as the bare bands' conductivity masses, averaged over each edge's carriers at 300 K", "program": "The DFT code and BoltzTraP2 26.3.1"}, "notes": ["A carrier's mass is the harmonic mean over directions.", "The distance to the next band is the least at one k-point, among the states within 0.1 eV of the edge.", "Coordinates of k are in the reciprocal axes of the conventional cell.", "The remaining notes are on the crystal's structure and ground state.", "In our tests on thirteen oxides of pentavalent V, the gap in r²SCAN was from 13% narrower than the measured one to 30% wider, and more often wider."], "caution": "Some of these results are doubtful; see the notes after them.", "structure": {"cell": {"a": 5.992, "c": 13.728}, "sites": [["Mg", "9d", 0.5, 0, 0.5], ["V", "6c", 0, 0, 0.3759], ["O", "6c", 0, 0, 0.2445], ["O", "18h", 0.154, 0.846, 0.5824]], "relaxed_in": "r²SCAN", "starting_structure": "a calculated one from the Materials Project"}, "values": {"electron_mass_mₑ": 7.9, "electron_masses_by_direction_mₑ": {"in the ab plane": 9.6, "along c": 5.8}, "electron_density_of_states_mass_mₑ": 19, "effective_density_of_conduction_states_at_300_K_per_cm3": 2.1e+21, "conduction_bottom_at": "near k = (0, 0.25, 0.42)", "distance_to_the_next_conduction_band_eV": 0.0, "hole_mass_mₑ": 3.3, "hole_masses_by_direction_mₑ": {"in the ab plane": 6.8, "along c": 1.6}, "hole_density_of_states_mass_mₑ": 10, "effective_density_of_valence_states_at_300_K_per_cm3": 8.3e+20, "valence_top_at": "Γ", "distance_to_the_next_valence_band_eV": 0.17}, "ground_state": {"method": "r²SCAN", "program": "dft", "energy_above_hull_meV_per_atom": 19, "magnetic_order": "none"}, "notes_on_the_results": {"notes": ["The remaining notes are on the crystal's structure and ground state.", "The crystal lies 19 meV per atom above another structure of this formula, one from the Materials Project in space group Cmce."], "on_the_method": {"known_error": "We have no test on bands as narrow as its electrons' and holes', whose masses depend strongly on the functional, and whose real carriers often hop as small polarons."}}, "run_times": {"this_property": ["r²SCAN single point with band energies, 2 runs (13 atoms, 4×4×4 k-mesh): 6 s (bands at 1 k-point) and 10 s (bands at 44 k-points) on 4 vCPUs (AMD EPYC).", "r²SCAN single point with band energies, 4 runs (13 atoms, 4×4×4 k-mesh): from 6 s (bands at 253 k-points) to 10 s (bands at 320 k-points) on 16 vCPUs, summing to 35 s.", "BoltzTraP2, band interpolation and Boltzmann transport (13 atoms, 8 bands, 541 irreducible k-points): 8 s on 4 vCPUs (Intel Xeon).", "Together these used 11 vCPU-minutes."]}}